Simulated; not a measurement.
{"material": "amorphous SiO₂/largely crystalline HfO₂ with an oxide layer of 75% Ac and 25% Gd", "family": "dipole layers between amorphous silica and largely crystalline hafnia", "design": {"dopant": "Gd", "codopant": "Ac", "share": 75}, "added_cations_1e14_per_cm2": {"Ac": 5.44, "Gd": 1.81}, "method": "Learned potentials made this structure. NEP89 quenched the two films, and PET-MAD relaxed them, and then, with every mass set to 25 u, melted the middle of the stack at 5000 K, held it at 3200 K for 4.5 ps, cooled it to 1400 K in 9 ps and then to 100 K, and relaxed it. r²SCAN in VASP at 420 eV (PAW, Γ point, dipole correction) then relaxed it for up to 12 steps, towards 0.12 eV/Å. Atoms tagged 0 stayed where the potentials put them, and those tagged 2 moved as one body. A threshold shift is the vacuum step of a blank, which is the same stack with a layer of HfO₂, less this stack's. The learned potential is poor for open 4f shells, so it melted Y in place of Gd, and only the DFT relaxation tells the two apart. There Gd is trivalent, with its 4f electrons held in the core, so their levels are left out of the gap. Our DFT code has no PAW file of Eu, Gd or Yb with 4f in the core, so VASP calculated these cells. The undoped ones are our DFT code's.", "check_against_measurements": "This method missed its check: for six elements, differences between mean shifts were 0.32 V off, where 0.25 was allowed and predicting no change gives 0.44. That supports a large change's direction, and not its size. The other quantities are unchecked. No measured shift was compared for Ac. Measured with Gd alone, in other stacks: about −0.35 V from a cap of unknown dose, though +0.11 V without the gate's silicon overlayer (Caraveo-Frescas et al., Applied Physics Letters, 2012).", "limits": "There is no silicon channel, gate metal or fixed charge, and the layer was put at the interface by hand. The potentials have no explicit long-range electrostatics. PET-MAD's energies favour large dipoles more than r²SCAN's do, so it probably exaggerates differences between layers. The slab's free faces can set its gap. The melt's height is fixed by an assumed volume for each oxide, which the added thickness mostly repeats.", "note": "This is one small glass. Its step scatters from glass to glass by 0.6 to 1.2 V, depending on the layer, so only the mean of many is a prediction. A state's shares are of its weight inside VASP's PAW spheres, and another division would give other shares.", "zero_of_the_shifts": "The blank only adds HfO₂ to HfO₂, which should shift nothing, yet its vacuum step lies 0.26 ± 0.05 V from that of the stack with no layer, for an unknown cause. So the zero of these shifts is unsure by about that much, and those from the blank were mostly more negative than the measured ones.", "threshold_shift_of_all_cells_V": {"mean": -0.62, "standard_error": 0.065, "cells": 128, "mean_from_the_stack_with_no_layer": -0.355}, "r2SCAN": {"vacuum_step_hafnia_less_silica_eV": -0.788, "slab_gap_eV": 4.028, "highest_filled_state_shares": {"O": 0.89, "Si": 0.0, "Hf": 0.07, "Ac": 0.04, "Gd": 0.0}, "lowest_empty_state_shares": {"O": 0.26, "Si": 0.0, "Hf": 0.64, "Ac": 0.08, "Gd": 0.02}, "threshold_shift_V": -0.705, "largest_force_left_eV_per_angstrom": 0.166, "dopants": {"Ac": {"effective_coordination_number": 5.66, "oxygen_bond_angstrom": 2.524, "share_of_its_oxygens_on_Si": 0.44, "share_of_its_oxygens_on_Hf": 0.52}, "Gd": {"effective_coordination_number": 5.21, "oxygen_bond_angstrom": 2.249, "share_of_its_oxygens_on_Si": 0.55, "share_of_its_oxygens_on_Hf": 0.36}}, "Si_O_Si_bridges": 42, "oxygens_on_one_Si": 12, "O_O_bonds": 0}, "HSE06_on_that_structure": {"slab_gap_eV": 5.044}, "structure_from_the_learned_potentials": {"cell_angstrom": [10.5, 10.5, 30.0], "elements": "O Si Si O O Si Si O O Si O O Si O O O O O Si O O O O O O O O O Si O O Si O O O Si Si O O O Si O O O Si O O Si O O Si Si Si O Si O O O O Si O O Si Si Si O Si Si O O O O Hf Hf O Hf Hf O O O Hf Hf O O O O O O O O O O Hf O O O Hf Hf Hf O O O O O O Hf O Hf O O O O O O O O O Hf Hf Hf O O O Hf O O O Hf O O Hf Hf Hf O O Hf O O Hf O O Hf O Hf Ac O Ac Ac O O O O Ac O Gd Gd Ac O O O O O O Ac", "tags": "10001011111010010011000010101010111011110000100001011100011010100010011012111211221212221212222112122111222112121122222121111112121121222211112211111111111111111111", "positions_angstrom": [[0.291, 10.439, 10.248], [2.773, 7.508, 6.24], [5.548, 6.995, 7.044], [3.584, 1.217, 7.985], [2.53, 1.198, 10.428], [3.217, 6.475, 8.75], [10.178, 6.536, 10.272], [4.345, 3.87, 12.771], [8.033, 0.173, 9.951], [8.186, 0.086, 11.566], [6.757, 3.183, 13.151], [2.497, 7.604, 7.839], [5.124, 9.986, 11.615], [8.548, 8.969, 6.082], [0.393, 4.509, 6.819], [1.308, 0.703, 12.721], [6.854, 7.806, 7.556], [10.115, 5.268, 9.182], [3.903, 1.186, 9.568], [6.716, 9.974, 11.979], [9.142, 8.653, 8.652], [6.147, 5.694, 6.282], [2.276, 0.732, 5.852], [8.913, 0.657, 7.619], [0.543, 7.846, 9.767], [10.33, 0.14, 5.475], [4.783, 8.376, 11.67], [8.212, 4.478, 7.526], [10.214, 6.496, 15.373], [4.796, 1.503, 5.702], [0.587, 5.661, 11.4], [2.027, 4.667, 6.772], [3.112, 6.711, 10.352], [10.203, 6.249, 13.745], [4.727, 2.496, 10.031], [0.05, 9.358, 9.073], [6.033, 3.357, 9.606], [4.82, 10.433, 10.064], [9.142, 4.147, 12.53], [7.413, 8.902, 18.116], [6.69, 4.342, 6.983], [7.545, 0.778, 5.359], [4.416, 7.71, 6.088], [2.776, 3.269, 6.363], [8.331, 2.872, 13.143], [5.593, 3.934, 8.125], [2.401, 5.958, 5.804], [9.656, 5.201, 7.634], [9.346, 6.672, 7.023], [8.877, 2.545, 14.615], [8.824, 0.057, 6.087], [5.866, 4.372, 12.468], [1.594, 0.135, 11.254], [2.336, 9.177, 11.327], [1.202, 10.078, 6.18], [2.55, 5.073, 8.26], [4.798, 6.534, 8.404], [9.166, 9.58, 12.324], [6.134, 4.423, 10.826], [6.364, 1.635, 6.116], [7.47, 2.565, 9.479], [6.475, 1.238, 7.698], [0.018, 4.953, 12.782], [3.366, 1.736, 6.469], [7.773, 1.135, 8.681], [0.888, 9.844, 7.77], [3.229, 7.875, 11.608], [8.456, 7.984, 7.348], [6.737, 3.186, 5.871], [2.857, 6.918, 12.817], [8.551, 1.543, 12.217], [1.851, 8.677, 5.586], [4.644, 3.331, 20.541], [4.522, 2.206, 24.215], [3.178, 3.766, 15.861], [8.004, 2.659, 20.581], [0.706, 8.624, 20.454], [2.771, 1.058, 24.64], [7.908, 9.21, 14.983], [6.207, 3.134, 16.651], [2.769, 10.124, 23.112], [6.274, 10.122, 23.11], [1.451, 1.731, 18.575], [4.522, 3.459, 22.634], [4.2, 4.286, 18.736], [6.274, 8.749, 24.58], [9.772, 8.748, 24.592], [8.033, 8.711, 22.629], [9.63, 4.796, 21.048], [2.77, 6.31, 24.641], [6.636, 7.532, 20.327], [4.522, 0.735, 22.825], [9.769, 4.868, 23.116], [8.021, 5.987, 22.821], [6.273, 1.057, 24.639], [4.308, 7.021, 19.527], [7.983, 9.187, 20.379], [4.521, 7.457, 24.212], [2.704, 5.762, 19.346], [1.014, 8.711, 22.629], [8.024, 3.461, 22.632], [9.351, 10.465, 16.861], [6.4, 4.638, 21.009], [6.179, 9.974, 21.017], [1.021, 0.738, 22.823], [2.768, 4.87, 23.119], [4.52, 5.984, 22.826], [1.281, 3.079, 20.402], [4.322, 0.835, 16.378], [6.273, 3.499, 24.587], [3.037, 2.193, 20.605], [8.024, 0.738, 22.82], [0.148, 8.009, 15.805], [9.997, 2.139, 20.384], [1.02, 3.46, 22.636], [2.767, 8.75, 24.58], [6.271, 6.309, 24.639], [8.024, 2.205, 24.214], [6.271, 4.871, 23.116], [4.727, 4.37, 16.838], [4.523, 8.709, 22.629], [2.716, 9.495, 20.809], [1.517, 7.252, 19.304], [4.565, 8.797, 20.537], [0.232, 5.19, 16.142], [0.52, 9.707, 18.786], [7.597, 6.2, 18.29], [8.023, 7.457, 24.212], [5.189, 6.286, 16.823], [9.767, 3.497, 24.59], [8.734, 8.597, 16.568], [9.991, 0.971, 18.584], [1.018, 7.458, 24.213], [4.837, 9.385, 18.575], [9.768, 6.305, 24.641], [9.772, 10.119, 23.114], [9.771, 1.054, 24.641], [1.019, 5.985, 22.825], [5.99, 7.375, 18.31], [8.119, 0.708, 19.451], [8.116, 3.912, 19.151], [8.091, 5.816, 20.249], [2.771, 3.5, 24.591], [1.021, 2.204, 24.218], [8.312, 4.292, 16.737], [9.311, 7.57, 20.235], [3.378, 1.809, 14.19], [10.054, 0.392, 14.416], [1.269, 4.058, 13.238], [1.367, 4.35, 18.802], [1.53, 1.201, 15.699], [8.586, 6.62, 15.675], [7.747, 7.562, 12.978], [6.227, 5.776, 13.102], [2.751, 5.007, 11.935], [1.228, 3.249, 16.837], [2.578, 10.313, 17.557], [8.82, 6.861, 11.022], [2.771, 4.774, 21.016], [9.746, 9.963, 21.063], [6.043, 2.122, 19.927], [9.722, 2.528, 17.338], [4.367, 0.327, 12.713], [6.292, 0.814, 17.674]]}, "structure_after_r2SCAN": {"cell_angstrom": [10.5, 10.5, 30.0], "elements": "O Si Si O O Si Si O O Si O O Si O O O O O Si O O O O O O O O O Si O O Si O O O Si Si O O O Si O O O Si O O Si O O Si Si Si O Si O O O O Si O O Si Si Si O Si Si O O O O Hf Hf O Hf Hf O O O Hf Hf O O O O O O O O O O Hf O O O Hf Hf Hf O O O O O O Hf O Hf O O O O O O O O O Hf Hf Hf O O O Hf O O O Hf O O Hf Hf Hf O O Hf O O Hf O O Hf O Hf Ac O Ac Ac O O O O Ac O Gd Gd Ac O O O O O O Ac", "tags": "10001011111010010011000010101010111011110000100001011100011010100010011012111211221212221212222112122111222112121122222121111112121121222211112211111111111111111111", "positions_angstrom": [[0.272, 10.452, 10.226], [2.773, 7.508, 6.24], [5.548, 6.995, 7.044], [3.584, 1.217, 7.985], [2.518, 1.17, 10.412], [3.217, 6.475, 8.75], [10.12, 6.54, 10.263], [4.258, 3.7, 12.775], [7.97, 0.112, 9.887], [8.161, -0.046, 11.485], [6.723, 2.894, 12.93], [2.497, 7.604, 7.839], [5.088, 9.947, 11.564], [8.548, 8.969, 6.082], [0.393, 4.509, 6.819], [1.242, 0.58, 12.702], [6.854, 7.806, 7.556], [10.115, 5.268, 9.182], [3.894, 1.151, 9.564], [6.667, 9.977, 11.94], [9.142, 8.653, 8.652], [6.147, 5.694, 6.282], [2.276, 0.732, 5.852], [8.913, 0.657, 7.619], [0.514, 7.842, 9.772], [10.33, 0.14, 5.475], [4.797, 8.312, 11.611], [8.212, 4.478, 7.526], [9.9, 6.285, 15.416], [4.796, 1.503, 5.702], [0.481, 5.727, 11.453], [2.027, 4.667, 6.772], [3.092, 6.668, 10.352], [9.868, 6.122, 13.759], [4.744, 2.443, 10.007], [0.05, 9.358, 9.073], [6.02, 3.348, 9.613], [4.797, 10.37, 10.002], [9.061, 4.027, 12.343], [6.832, 8.618, 17.858], [6.69, 4.342, 6.983], [7.545, 0.778, 5.359], [4.416, 7.71, 6.088], [2.776, 3.269, 6.363], [8.326, 2.73, 13.002], [5.593, 3.934, 8.125], [2.401, 5.958, 5.804], [9.656, 5.201, 7.634], [9.346, 6.672, 7.023], [8.85, 2.46, 14.495], [8.824, 0.057, 6.087], [5.791, 4.165, 12.49], [1.589, 0.093, 11.229], [2.35, 9.14, 11.212], [1.202, 10.078, 6.18], [2.55, 5.073, 8.26], [4.798, 6.534, 8.404], [9.084, 9.356, 12.164], [6.043, 4.413, 10.843], [6.364, 1.635, 6.116], [7.474, 2.563, 9.486], [6.475, 1.238, 7.698], [-0.156, 4.92, 12.753], [3.366, 1.736, 6.469], [7.773, 1.135, 8.681], [0.888, 9.844, 7.77], [3.222, 7.846, 11.577], [8.456, 7.984, 7.348], [6.737, 3.186, 5.871], [2.86, 6.949, 12.832], [8.646, 1.375, 12.136], [1.851, 8.677, 5.586], [4.186, 3.048, 20.476], [3.917, 1.858, 24.146], [2.766, 3.501, 15.888], [7.65, 2.501, 20.51], [0.126, 8.281, 20.405], [2.166, 0.709, 24.571], [7.704, 8.937, 14.768], [5.674, 2.946, 16.482], [2.164, 9.775, 23.043], [5.669, 9.774, 23.042], [0.962, 1.327, 18.483], [3.916, 3.111, 22.565], [3.758, 4.012, 18.694], [5.669, 8.401, 24.512], [9.167, 8.4, 24.523], [7.428, 8.363, 22.56], [8.815, 4.387, 20.984], [2.164, 5.962, 24.572], [5.986, 7.289, 20.15], [3.917, 0.386, 22.756], [9.164, 4.52, 23.048], [7.416, 5.638, 22.752], [5.668, 0.709, 24.57], [3.645, 6.78, 19.412], [7.392, 8.896, 20.278], [3.916, 7.108, 24.143], [2.151, 5.405, 19.313], [0.408, 8.362, 22.56], [7.419, 3.113, 22.563], [9.101, 10.152, 16.728], [5.771, 4.445, 20.956], [5.602, 9.658, 20.961], [0.416, 0.389, 22.754], [2.163, 4.522, 23.05], [3.915, 5.636, 22.757], [0.899, 2.618, 20.243], [3.882, 0.38, 16.253], [5.668, 3.15, 24.518], [2.658, 1.796, 20.456], [7.419, 0.389, 22.751], [-0.134, 7.785, 15.866], [9.54, 1.811, 20.279], [0.415, 3.111, 22.567], [2.162, 8.401, 24.511], [5.666, 5.96, 24.57], [7.419, 1.856, 24.145], [5.666, 4.522, 23.047], [4.258, 4.238, 16.8], [3.918, 8.361, 22.56], [2.107, 9.13, 20.791], [0.817, 6.726, 19.468], [3.976, 8.496, 20.465], [-0.088, 4.94, 16.106], [0.013, 9.334, 18.761], [6.715, 5.817, 18.123], [7.418, 7.108, 24.143], [4.338, 6.215, 16.701], [9.162, 3.148, 24.521], [8.314, 8.37, 16.46], [9.504, 0.631, 18.491], [0.413, 7.109, 24.144], [4.243, 9.146, 18.542], [9.163, 5.957, 24.572], [9.167, 9.77, 23.045], [9.166, 0.705, 24.572], [0.414, 5.637, 22.756], [5.31, 7.203, 18.136], [7.641, 0.316, 19.316], [7.532, 3.671, 19.004], [7.368, 5.554, 20.064], [2.166, 3.151, 24.522], [0.416, 1.855, 24.149], [7.856, 4.022, 16.589], [8.631, 7.244, 20.065], [3.172, 1.59, 14.225], [9.802, 0.111, 14.306], [1.114, 4.074, 13.248], [0.935, 3.93, 18.724], [1.179, 0.92, 15.611], [8.285, 6.393, 15.782], [7.452, 7.425, 12.763], [6.197, 5.476, 13.29], [2.671, 4.973, 12.043], [0.742, 2.899, 16.712], [2.006, 9.822, 17.3], [8.67, 6.792, 10.852], [2.226, 4.364, 20.951], [9.15, 9.586, 21.021], [5.661, 1.89, 20.005], [9.191, 2.215, 17.32], [4.276, 0.246, 12.64], [5.697, 0.612, 17.716]]}, "run_times": ["melt and quench of 2 cells with the learned potential PET-MAD, 64 runs (164 atoms): 2,941 to 5,178 s each on 4 vCPUs (AMD EPYC, Intel Xeon).", "r²SCAN relaxation in VASP, 128 runs (164 atoms): 1,108 to 4,688 s each on 16 vCPUs (AMD EPYC, Intel Xeon).", "HSE06 single point in VASP, 4 runs (164 atoms): 1,620 to 2,258 s each on 16 vCPUs (AMD EPYC, Intel Xeon)."]}